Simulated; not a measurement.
{"formula": "Ta4MnNi", "space_group": "I422", "property": "electric field gradients and quadrupole couplings", "method": {"name": "r²SCAN", "program": "our DFT code", "known_error": "In our tests on 74 crystals, none a known magnet or with a U, 83 quadrupole couplings lay typically 10% from the measured ones, but small ones can be far off, and in four salts with nearly degenerate d orbitals Fe's Mössbauer splittings were mostly 1.6 to 3 times too large."}, "notes": ["The gradients are for atoms at rest. Vzz is the tensor's principal value of largest size. A coupling is the size of eQVzz/h, for the isotope's tabulated quadrupole moment Q (Stone, IAEA, INDC(NDS)-0833, 2021).", "Spin–orbit coupling is left out, which can move the gradients at and beside Ta. In our tests it moved some heavy elements' by next to nothing, and Bi's in Bi₂Se₃ by over half.", "The gradient at Ni is less sure than the known error says. In our repeats of gradients over 0.3 × 10²¹ V/m² that passed our other checks, our DFT code's and VASP's sizes differed by over a quarter at 17 of 48 sites of Ni and 12 of 44 of Ir, against 4% of all others.", "The gradients are those of the magnetic state, whose order, uneven filling of the orbitals or slight distortion can give a site a gradient or an asymmetry that the structure's symmetry forbids. Where it makes a site's atoms differ, the largest is given. An NQR line leaves out the hyperfine field of that order, which would split it.", "The remaining notes are on the crystal's structure and ground state.", "r²SCAN can give a metal moments that are too large, or that the real one lacks, and can choose the wrong order."], "caution": "Some of these results are doubtful; see the notes after them.", "values": {"sites": {"Ta": {"Vzz_1e21_V_per_m2": 9.07, "asymmetry": 0.13, "isotope": "181Ta", "quadrupole_coupling_size_MHz": 695, "highest_NQR_line_MHz": 149}, "Mn": {"Vzz_1e21_V_per_m2": 0.23, "asymmetry": 0.0, "Vzz_axis": "along c (towards a neighbouring Ni)", "isotope": "55Mn", "quadrupole_coupling_size_MHz": 1.84, "highest_NQR_line_MHz": 0.552}, "Ni": {"Vzz_1e21_V_per_m2": 1.42, "asymmetry": 0.0, "isotope": "61Ni", "quadrupole_coupling_size_MHz": 5.56, "highest_NQR_line_MHz": 2.78}}}, "structure": {"cell": {"a": 6.201, "c": 4.936}, "sites": [["Ta", "8j", 0.1603, 0.6603, 0.25], ["Mn", "2a", 0, 0, 0], ["Ni", "2b", 0, 0, 0.5]], "relaxed_in": "r²SCAN", "starting_structure": "a guess, made by putting other elements into another crystal's structure, and relaxing or resizing it with learned potentials"}, "ground_state": {"method": "r²SCAN", "program": "our DFT code", "energy_above_hull_meV_per_atom": 83, "magnetic_order": "ferromagnetic"}, "notes_on_the_results": {"notes": ["By Löwdin's projections, Mn's d orbitals hold 5.84 electrons, and dxy + dx²−y² − (dxz + dyz)/2 − dz² is +0.05, with z along the axis of Vzz. These counts move charge from anions to cations, so they compare only between sites with like neighbours, and to about 0.03 electron. A positive imbalance makes Vzz more positive, but uneven p orbitals, which aren't counted, often outweigh it.", "At Ta and Ni, a coarser mesh of k-points may change the gradient by up to a quarter, or by 0.04 × 10²¹ V/m² where it is small."]}, "run_times": {"this_property": ["Our DFT code, r²SCAN single point with electric field gradients, 2 runs (6 atoms, spin-polarised): 48 s (13×13×13 k-mesh) and 2.4 min (17×17×17 k-mesh) on 16 vCPUs.", "Our DFT code, r²SCAN single point (6 atoms, 10×10×10 k-mesh, spin-polarised): 1.8 min on 4 vCPUs (Intel Xeon).", "Together these used 58 vCPU-minutes."]}}